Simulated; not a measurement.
{"formula": "Pt6ZnBi", "space_group": "P4/mmm", "property": "relaxed structure and formation energy", "method": {"name": "r²SCAN", "program": "dft", "known_error": "On alloys and other crystals with few anions or none in our tests, it missed measured formation enthalpies by 0.05 eV per atom and volumes by 1.5% on average. Its competing phases and elements may have used any of our builds. Put on one zero, their energies agreed within 0.13 meV per atom in nine of ten, but about one magnetic run in fifty ended in another state."}, "notes": ["A learned potential took the relaxation's first steps, and DFT finished it. No distortion of lower symmetry was looked for, except any that an order of spins or orbitals brings, so the crystal may be unstable against one.", "The values with spin–orbit coupling rest on a further run, with no atom moved. All the others leave it out. In our tests on four compounds of Pb, formation energies lay 0.12 eV per atom below measured enthalpies on average without the coupling, and 0.03 below with it.", "The hull is built from a list of measured and predicted phases of these elements, in the same method. Most of those were relaxed by a learned potential and then loosely by DFT, which in a few left the potential's cell as it was.", "In our tests the cohesive energies of 22 transition metals missed by 0.4 eV per atom on average, and a compound carries its elements' errors in proportion.", "Without spin–orbit coupling, which lowers free atoms of Tl, Pb, Bi and Po, the cohesive energy is too high.", "The states at the Fermi level are averaged over about 0.1 eV.", "A label such as Pt1 counts that element's sites, in the structure's order.", "The formation energy is relative to fcc Pt, hcp Zn and rhombohedral Bi.", "Our list of phases has no other structure of this formula, so none was compared."], "values": {"formation_energy_eV_per_atom": -0.225, "energy_above_hull_meV_per_atom": 45, "cohesive_energy_eV_per_atom": 4.95, "band_gap_eV": 0.0, "states_at_fermi_level_per_eV_per_atom": 0.51, "unenhanced_sommerfeld_coefficient_mJ_per_K2_per_mol_of_atoms": 1.2, "density_g_per_cm3": 18.58, "volume_Å3_per_atom": 16.15, "magnetic_order": "none", "formation_energy_with_spin_orbit_eV_per_atom": -0.158, "band_gap_with_spin_orbit_eV": 0.0, "states_at_fermi_level_with_spin_orbit_per_eV_per_atom": 0.45, "dimensions_of_bonding": 3, "is_polar": false, "nearest_neighbours_Å": {"Pt–Pt": 2.74, "Pt–Zn": 2.74, "Pt–Bi": 2.83}, "neighbours": {"Pt1": "8 Pt at 2.74 Å and 4 Zn at 2.83 Å [cuboctahedron]", "Pt2": "4 Bi at 2.83 Å and 8 Pt at 2.95 Å [cuboctahedron]", "Pt3": "8 Pt (2 at 2.74, 4 at 2.83 and 2 at 2.95 Å), 2 Zn at 2.74 Å and 2 Bi at 2.95 Å [cuboctahedron]", "Zn": "12 Pt (8 at 2.74 and 4 at 2.83 Å) [cuboctahedron]", "Bi": "12 Pt (4 at 2.83 and 8 at 2.95 Å) [cuboctahedron]"}, "lowest_mixture_of_other_formulas": [{"formula": "Pt5Zn", "space_group": "Cmmm", "share_of_atoms": 0.75, "formation_energy_eV_per_atom": -0.267, "structure_is_from": "Alexandria"}, {"formula": "PtBi", "space_group": "P6_3/mmc", "share_of_atoms": 0.25, "formation_energy_eV_per_atom": -0.277, "structure_is_from": "the Materials Project"}], "energy_above_that_mixture_meV_per_atom": 45}, "structure": {"cell": {"a": 4.007, "c": 8.044}, "sites": [["Pt", "1a", 0, 0, 0], ["Pt", "1b", 0, 0, 0.5], ["Pt", "4i", 0, 0.5, 0.2314], ["Zn", "1c", 0.5, 0.5, 0], ["Bi", "1d", 0.5, 0.5, 0.5]], "relaxed_in": "r²SCAN", "before_relaxation": {"source": "a calculated one from the Alexandria database", "space_group": "P4/mmm", "cell": {"a": 4.046, "c": 8.1}, "sites": [["Pt", "1a", 0, 0, 0], ["Pt", "1b", 0, 0, 0.5], ["Pt", "4i", 0, 0.5, 0.2315], ["Zn", "1c", 0.5, 0.5, 0], ["Bi", "1d", 0.5, 0.5, 0.5]]}}, "notes_on_the_results": {"notes": ["No lower state came from starting with parallel or opposed spins."]}, "run_times": {"relaxation_and_ground_state": ["The learned potential PET-MAD, first guess at the structure, which DFT may not use (8 atoms): 11 s on 4 vCPUs (AMD EPYC).", "r²SCAN single point, 12 runs: from 7 s (8 atoms, 216 k-points, light settings) to 27 s (16 atoms, 144 k-points, spin-polarised, light settings) on 4 vCPUs (AMD EPYC), summing to 2.6 min.", "r²SCAN relaxation (8 atoms, 294 k-points, 5 steps): 15 s on 4 vCPUs (AMD EPYC).", "r²SCAN single point with band energies (8 atoms, 384 k-points, bands at 160 k-points): 14 s on 4 vCPUs (AMD EPYC).", "r²SCAN single point with density of states (8 atoms, 144 k-points, 1,152-point k-mesh for the density of states): 22 s on 4 vCPUs (AMD EPYC).", "r²SCAN+SOC single point with density of states (8 atoms, 144 k-points, 1,152-point k-mesh for the density of states): 20 s on 16 vCPUs (AMD EPYC).", "Together these used 20 vCPU-minutes."]}}